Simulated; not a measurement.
{"material": "amorphous Si₇₈C₂₂ at 2.515 g/cm³", "family": "covalent amorphous films", "design": {"base": "Si", "second": "C", "second_percent": 22, "third": null, "third_percent": 0, "fourth": null, "fourth_percent": 0, "packing": 104}, "nominal_atomic_percent": {"C": 22.0, "Si": 78.0}, "method": "One cell of this glass, which learned potentials quenched from the melt and DFT then relaxed. One cell's values scatter about the glass's. Springs hindered gas molecules from forming while it was hot, and where there is Si they also hinder any O from bonding to C or H. The density is an input. So fast a quench leaves far more dangling bonds than a real film has, and the composition may really crystallise or unmix. VASP then calculated the cells in r²SCAN+rVV10 at one k-point, without spin. A learned potential proposes how the ions follow a strain or a field, and directions in which it slides are pinned. That can leave one cell's modulus a fifth too high. The moduli are Voigt's averages, an upper bound. Neighbours are counted within 0.4 Å of the sum of their covalent radii but not across four-membered rings, and their means are over the atoms other than hydrogen. The mean bond length averages each kind of bond's median, and leaves out bonds to hydrogen. The formation energy is from the elements' crystals and molecules, with no correction. The electrons' responses are plain r²SCAN's. The spectrum is of independent electrons on a finer mesh, with the empty bands raised by HSE06's shift. The index is at 633 nm, from ε∞ in a finite field, with that spectrum's dispersion.", "check_against_measurements": {"summary": "Against measurements on deposited films, at their measured densities, this method's mean error, and its root-mean-square error in a change, were: Young's modulus 15% high and 31% (9 cases, and 4 with no value); index 31% high and 76% (10 cases, and 7 with no value); dielectric constant κ 4% low and 23% (13 cases, and 1 with no value). Over amorphous materials of all sorts, they were 1% high and 2% for 50 bond lengths, and 1% high and 13% for 53 coordination numbers. The index did no better than predicting no change. No formation energy or thermal conductivity was compared.", "properties": {"Young's modulus": {"bar": "missed, with an error in a change of 31%, against a bar of 22% and 143% for predicting no change", "least_change_taken_as_resolved": "37%"}, "dielectric constant κ": {"bar": "missed, with an error in a change of 23%, against a bar of 15% and 40% for predicting no change", "least_change_taken_as_resolved": "27%"}, "mean bond length": {"bar": "missed, with an error in a change of 2.7% among films, against a bar of 2% and 22% for predicting no change", "least_change_taken_as_resolved": "4%"}, "mean coordination number": {"bar": "missed, with an error in a change of 13% (15% among films), against a bar of 10% and 69% for predicting no change", "least_change_taken_as_resolved": "17%"}}, "failed": {"refractive index": "an error in a change of 76%, against a bar of 3.5% and 18% for predicting no change"}}, "atoms_in_the_cell": {"C": 22, "Si": 78}, "density_g_per_cm3": 2.515, "youngs_modulus_gpa": 154.177, "mean_coordination": 3.96, "mean_bond_length_angstrom": 2.175, "formation_energy_ev_per_atom": 0.237, "pressure_gpa": -3.078, "bulk_modulus_gpa": 89.916, "shear_modulus_gpa": 63.488, "hse06_gap_between_levels_at_gamma_ev": 0.625, "failures": ["It gave no response to a field. Its ε∞ was very uneven or far too large, as a level in the gap can make it, and is left out."], "structure_from_the_learned_potential": {"cubic_cell_side_angstrom": 11.747, "positions_angstrom": {"C": [[10.573, 0.508, 2.672], [9.095, 2.694, 4.395], [6.237, 7.15, 3.509], [9.68, 3.456, 1.555], [9.83, 1.253, 11.427], [5.312, 1.03, 3.942], [7.05, 5.831, 9.816], [4.679, 2.242, 1.34], [6.651, 3.009, 8.714], [8.065, 6.092, 1.092], [5.173, 5.452, 0.705], [4.347, 2.817, 10.162], [3.748, 3.722, 7.055], [4.204, 5.284, 4.316], [7.17, 3.284, 11.651], [6.733, 3.99, 2.842], [6.441, 3.245, 5.666], [9.565, 3.99, 9.999], [6.485, 8.415, 11.686], [8.21, 5.584, 5.144], [5.658, 6.063, 6.625], [7.685, 1.245, 1.995]], "Si": [[7.66, 3.941, 4.455], [7.848, 9.174, 1.07], [2.558, 2.144, 10.292], [5.036, 4.4, 5.835], [7.922, 4.242, 1.372], [4.772, 8.722, 0.814], [7.641, 3.995, 9.99], [9.811, 9.626, 5.386], [1.789, 0.977, 0.502], [2.387, 5.125, 6.739], [7.662, 11.132, 2.368], [11.323, 10.027, 11.334], [2.383, 9.81, 2.538], [10.296, 8.803, 1.297], [2.882, 2.369, 2.094], [10.796, 4.677, 2.515], [11.15, 0.407, 0.815], [3.443, 1.355, 4.249], [11.094, 4.829, 6.625], [10.932, 3.519, 8.671], [5.242, 3.485, 0.044], [8.509, 6.589, 8.863], [6.079, 2.177, 2.602], [10.447, 9.769, 9.139], [0.879, 8.954, 7.822], [6.531, 9.538, 10.156], [7.865, 7.326, 2.557], [1.477, 4.495, 2.251], [1.823, 6.774, 8.47], [3.872, 7.243, 9.508], [0.807, 8.167, 2.109], [1.716, 9.399, 5.598], [3.25, 1.933, 6.591], [4.064, 6.64, 5.791], [4.902, 0.347, 0.863], [10.338, 3.065, 11.488], [0.74, 5.927, 10.378], [5.079, 0.527, 7.23], [9.785, 10.499, 3.096], [5.493, 11.101, 3.028], [2.316, 5.335, 4.307], [2.424, 10.458, 8.821], [5.47, 5.477, 2.819], [10.195, 0.255, 9.839], [1.647, 6.393, 0.773], [4.545, 9.38, 8.852], [8.305, 8.883, 8.636], [10.487, 0.088, 6.119], [1.855, 11.34, 4.235], [1.772, 9.455, 10.799], [3.962, 8.905, 5.324], [1.111, 7.49, 4.331], [8.621, 1.441, 5.766], [11.646, 0.947, 4.196], [8.803, 5.16, 6.899], [3.147, 10.597, 0.528], [5.452, 9.973, 6.767], [7.946, 1.484, 0.156], [0.735, 3.606, 10.462], [1.91, 0.972, 8.314], [5.655, 1.541, 9.323], [10.17, 5.816, 10.298], [6.874, 6.875, 5.379], [9.505, 6.344, 4.015], [6.302, 1.382, 5.48], [6.486, 0.03, 10.882], [5.572, 5.98, 8.575], [6.705, 6.485, 11.601], [10.926, 7.297, 5.593], [7.645, 9.034, 6.34], [7.61, 3.129, 7.15], [11.311, 1.231, 8.08], [10.865, 3.336, 4.651], [3.844, 6.69, 0.111], [9.892, 6.456, 0.8], [4.813, 3.83, 8.647], [9.283, 1.933, 2.68], [4.995, 8.722, 3.196]]}}, "structure_relaxed_by_dft": {"cubic_cell_side_angstrom": 11.747, "positions_angstrom": {"C": [[10.563, 0.524, 2.721], [9.093, 2.682, 4.429], [6.299, 7.131, 3.572], [9.691, 3.458, 1.581], [9.787, 1.244, 11.46], [5.311, 1.001, 3.963], [7.038, 5.808, 9.824], [4.661, 2.22, 1.362], [6.625, 3.003, 8.732], [8.074, 6.067, 1.091], [5.171, 5.412, 0.719], [4.336, 2.789, 10.192], [3.736, 3.728, 7.07], [4.227, 5.285, 4.307], [7.169, 3.261, 11.666], [6.747, 3.976, 2.856], [6.437, 3.233, 5.674], [9.565, 3.971, 10.012], [6.513, 8.377, 11.714], [8.255, 5.561, 5.176], [5.677, 6.05, 6.648], [7.684, 1.235, 2.014]], "Si": [[7.665, 3.927, 4.475], [7.84, 9.12, 1.124], [2.554, 2.078, 10.375], [5.042, 4.391, 5.856], [7.933, 4.218, 1.38], [4.813, 8.599, 0.923], [7.635, 3.975, 10.003], [9.801, 9.606, 5.379], [1.64, 1.02, 0.706], [2.409, 5.192, 6.724], [7.657, 11.122, 2.38], [11.47, 10.098, 11.297], [1.731, 10.582, 2.024], [10.302, 8.865, 1.259], [2.873, 2.45, 2.169], [10.815, 4.644, 2.6], [11.128, 0.475, 0.879], [3.451, 1.39, 4.293], [11.116, 4.774, 6.657], [10.967, 3.475, 8.715], [5.249, 3.467, 0.07], [8.497, 6.57, 8.862], [6.083, 2.164, 2.622], [10.448, 9.699, 9.156], [0.911, 9.002, 7.743], [6.513, 9.516, 10.181], [7.902, 7.265, 2.581], [1.482, 4.587, 2.217], [1.827, 6.802, 8.448], [3.859, 7.287, 9.515], [0.797, 8.367, 1.948], [1.69, 9.455, 5.479], [3.26, 1.935, 6.618], [4.094, 6.644, 5.803], [4.875, 0.337, 0.859], [10.333, 3.052, 11.52], [0.736, 5.891, 10.312], [5.085, 0.522, 7.25], [9.786, 10.507, 3.097], [5.492, 11.075, 3.012], [2.342, 5.414, 4.274], [2.418, 10.454, 8.804], [5.485, 5.454, 2.837], [10.437, 0.203, 9.989], [1.608, 6.506, 0.673], [4.559, 9.398, 8.823], [8.283, 8.868, 8.633], [10.48, 0.073, 6.153], [1.845, 11.436, 4.198], [1.884, 9.41, 10.791], [3.92, 8.891, 5.291], [1.185, 7.584, 4.156], [8.612, 1.426, 5.797], [11.628, 0.981, 4.274], [8.833, 5.125, 6.933], [3.401, 10.372, 0.487], [5.438, 9.957, 6.715], [7.926, 1.477, 0.163], [0.739, 3.555, 10.53], [1.926, 0.973, 8.337], [5.65, 1.523, 9.348], [10.163, 5.811, 10.277], [6.915, 6.832, 5.42], [9.535, 6.273, 3.986], [6.305, 1.367, 5.497], [6.476, 0.017, 10.899], [5.551, 5.991, 8.595], [6.712, 6.443, 11.602], [10.992, 7.349, 5.414], [7.632, 9.01, 6.327], [7.595, 3.114, 7.174], [11.348, 1.197, 8.11], [10.881, 3.316, 4.691], [3.855, 6.661, 0.104], [9.889, 6.455, 0.777], [4.792, 3.838, 8.674], [9.267, 1.944, 2.707], [5.097, 8.638, 3.252]]}}, "run_times": ["melt and quenches on learned NEPs in LAMMPS, and an anneal on PET-MAD-S 1.6, 6 runs (100 atoms): 2,219 to 3,463 s each on 4 vCPUs (AMD EPYC, Intel Xeon).", "r²SCAN+rVV10 relaxation in VASP, 6 runs (100 atoms): 310 to 1,520 s each on 16 vCPUs (AMD EPYC, Intel Xeon).", "r²SCAN response to a field in VASP, 3 runs (100 atoms): 1,692 to 3,206 s each on 16 vCPUs (AMD EPYC, Intel Xeon).", "r²SCAN+rVV10 force constants in VASP, 3 runs (100 atoms): 451 to 570 s each on 16 vCPUs (AMD EPYC, Intel Xeon).", "r²SCAN+rVV10 elastic constants in VASP, 6 runs (100 atoms): 577 to 950 s each on 16 vCPUs (AMD EPYC, Intel Xeon).", "HSE06 levels in VASP, 4 runs (100 atoms): 81 to 150 s each on 16 vCPUs (AMD EPYC, Intel Xeon).", "r²SCAN optical spectrum in VASP, 4 runs (100 atoms): 254 to 806 s each on 16 vCPUs (AMD EPYC).", "r²SCAN response to a field in VASP, with no result: 35 s on 16 vCPUs (Intel Xeon)."]}